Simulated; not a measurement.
{"material": "amorphous SiO₂/largely crystalline HfO₂ with an oxide layer of 50% Dy and 50% Li", "family": "dipole layers between amorphous silica and largely crystalline hafnia", "design": {"dopant": "Li", "codopant": "Dy", "share": 50}, "added_cations_1e14_per_cm2": {"Dy": 3.63, "Li": 3.63}, "method": "Learned potentials made this structure. NEP89 quenched the two films, and PET-MAD relaxed them, and then, with every mass set to 25 u, melted the middle of the stack at 5000 K, held it at 3200 K for 4.5 ps, cooled it to 1400 K in 9 ps and then to 100 K, and relaxed it. r²SCAN in our DFT code at 500 eV (PAW, Γ point, dipole correction) then relaxed it for up to 12 steps, towards 0.12 eV/Å. Atoms tagged 0 stayed where the potentials put them, and those tagged 2 moved as one body. The undoped stacks' and crystalline oxides' values were calculated beforehand in our DFT code, with the same PAW files. A threshold shift is the vacuum step of a blank, which is the same stack with a layer of HfO₂, less this stack's. The learned potential is poor for open 4f shells, so it melted Y in place of Dy, and only the DFT relaxation tells the two apart. There Dy is trivalent, with its 4f electrons held in the core, so their levels are left out of the gap.", "check_against_measurements": "This method missed its check: for six elements, differences between mean shifts were 0.32 V off, where 0.25 was allowed and predicting no change gives 0.44. That supports a large change's direction, and not its size. The other quantities are unchecked. Measured with Dy alone, in other stacks: about −0.25 V from a 1 nm cap, of which an unknown share reached the interface (Van Elshocht et al., Journal of Vacuum Science and Technology B 27, 209, 2009). No measured shift was compared for Li.", "limits": "There is no silicon channel, gate metal or fixed charge, and the layer was put at the interface by hand. The potentials have no explicit long-range electrostatics. PET-MAD's energies favour large dipoles more than r²SCAN's do, so it probably exaggerates differences between layers. The slab's free faces can set its gap. The melt's height is fixed by an assumed volume for each oxide, which the added thickness mostly repeats.", "note": "This is one small glass. Its step scatters from glass to glass by 0.6 to 1.2 V, depending on the layer, so only the mean of many is a prediction. A state's shares are as our DFT code divides it among the atoms, and another division would give other shares.", "caution": "Some of these results are doubtful; see the notes after them.", "zero_of_the_shifts": "The blank only adds HfO₂ to HfO₂, which should shift nothing, yet its vacuum step lies 0.26 ± 0.05 V from that of the stack with no layer, for an unknown cause. So the zero of these shifts is unsure by about that much, and those from the blank were mostly more negative than the measured ones.", "threshold_shift_of_all_cells_V": {"mean": -0.614, "standard_error": 0.071, "cells": 128, "mean_from_the_stack_with_no_layer": -0.349}, "r2SCAN": {"vacuum_step_hafnia_less_silica_eV": -0.621, "slab_gap_eV": 3.86, "highest_filled_state_shares": {"Si": 0.04, "O": 0.93, "Hf": 0.0, "Li": 0.03, "Dy": 0.0}, "lowest_empty_state_shares": {"Si": 0.0, "O": 0.4, "Hf": 0.59, "Li": 0.0, "Dy": 0.0}, "threshold_shift_V": -0.646, "largest_force_left_eV_per_angstrom": 0.238, "dopants": {"Dy": {"effective_coordination_number": 5.1, "oxygen_bond_angstrom": 2.248, "share_of_its_oxygens_on_Si": 0.53, "share_of_its_oxygens_on_Hf": 0.65}, "Li": {"effective_coordination_number": 3.04, "oxygen_bond_angstrom": 1.943, "share_of_its_oxygens_on_Si": 0.77, "share_of_its_oxygens_on_Hf": 0.31}}, "Si_O_Si_bridges": 42, "oxygens_on_one_Si": 12, "O_O_bonds": 0}, "structure_from_the_learned_potentials": {"cell_angstrom": [10.5, 10.5, 28.0], "elements": "Si O Si O O O O O O Si O O Si O O O Si O O O Si O O O Si O O O O O Si O Si Si Si Si Si Si O O O O O Si Si O O O Si O O Si O Si Si O O Si O Si O O O O Si O O O O O Si O O O O Hf O O O O Hf O O Hf O Hf Hf O O O O O Hf O Hf O Hf O Hf Hf Hf O Hf O Hf O Hf O Hf O O Hf O O Hf O Hf O O O O O O Hf Hf Hf Hf O O O O Hf O O O O O O O O O Hf O O Li O Li O O Dy Dy Dy O Li O O Li O Dy O", "tags": "1101011001111011100000001111101011110001110010010010100110011011100100011222211212221212111121121112121222112221121122111211122112222222111122121111111111111111", "positions_angstrom": [[0.573, 6.61, 13.665], [7.995, 3.838, 15.838], [9.562, 9.841, 6.464], [8.022, 9.925, 10.167], [8.583, 8.67, 5.856], [3.942, 3.6, 15.389], [8.86, 2.964, 13.462], [3.155, 3.699, 8.02], [9.185, 4.072, 5.76], [1.014, 2.523, 11.358], [3.576, 7.684, 9.782], [7.973, 0.65, 12.518], [7.536, 8.442, 9.67], [2.905, 9.26, 7.752], [4.253, 9.534, 18.598], [5.724, 3.689, 9.708], [2.669, 9.022, 9.386], [1.441, 1.63, 7.455], [7.373, 2.01, 5.939], [2.531, 6.176, 7.47], [7.741, 3.559, 6.391], [5.068, 5.57, 7.749], [2.299, 7.861, 5.529], [6.284, 1.317, 8.211], [7.822, 1.737, 13.731], [1.396, 2.908, 9.769], [1.15, 8.851, 9.792], [2.296, 2.743, 12.332], [5.66, 0.383, 11.422], [8.574, 0.166, 7.481], [9.503, 0.35, 15.962], [7.752, 3.458, 8.046], [4.878, 7.595, 10.739], [6.786, 2.645, 9.078], [4.922, 4.676, 10.719], [4.263, 10.099, 11.752], [7.122, 0.737, 6.954], [2.515, 6.272, 5.852], [0.587, 4.054, 7.475], [5.572, 6.162, 10.978], [4.557, 8.474, 12.12], [3.547, 5.162, 9.933], [2.121, 0.061, 5.551], [1.067, 1.28, 5.886], [8.572, 6.956, 12.04], [4.037, 5.784, 5.375], [10.129, 0.573, 5.552], [7.53, 1.988, 10.347], [3.575, 5.255, 8.304], [0.416, 9.106, 6.976], [4.538, 4.048, 12.097], [7.108, 8.424, 6.555], [7.544, 7.867, 12.806], [5.492, 5.781, 6.189], [1.964, 9.177, 6.426], [6.002, 8.502, 10.092], [3.376, 10.153, 10.39], [1.657, 3.068, 8.192], [7.347, 8.009, 8.115], [9.519, 4.302, 12.886], [8.547, 7.373, 10.409], [6.373, 9.893, 6.396], [0.534, 0.717, 15.558], [8.409, 5.34, 12.23], [7.272, 0.572, 11.094], [0.985, 2.749, 5.177], [1.237, 5.369, 5.304], [3.619, 0.155, 13.146], [6.233, 7.219, 5.923], [6.572, 4.59, 5.863], [0.334, 4.105, 5.874], [7.555, 9.575, 18.542], [0.769, 9.318, 18.743], [2.367, 8.178, 21.002], [0.604, 3.244, 22.817], [4.116, 7.064, 21.289], [5.861, 5.657, 20.803], [0.907, 1.585, 19.054], [2.081, 3.922, 17.472], [7.62, 0.437, 22.754], [5.978, 0.274, 18.698], [4.112, 3.248, 22.816], [0.61, 0.435, 22.76], [4.109, 1.813, 21.291], [2.369, 9.276, 16.829], [0.616, 7.061, 21.296], [9.256, 5.5, 18.713], [7.608, 3.247, 22.813], [4.123, 4.23, 18.939], [9.421, 9.286, 16.458], [2.379, 6.702, 17.057], [9.282, 1.366, 17.238], [9.358, 4.397, 22.39], [8.32, 0.76, 14.958], [5.772, 5.418, 18.706], [2.354, 0.401, 20.806], [7.687, 2.824, 17.54], [2.612, 1.404, 17.028], [6.473, 5.043, 15.526], [2.358, 4.396, 22.391], [2.441, 0.096, 18.646], [5.86, 2.928, 20.996], [7.777, 8.123, 17.21], [4.108, 5.688, 22.757], [0.606, 1.81, 21.288], [4.122, 8.496, 22.817], [4.151, 8.091, 17.159], [5.295, 5.883, 14.124], [5.861, 4.398, 22.385], [7.615, 8.497, 22.815], [5.866, 8.181, 20.994], [0.686, 7.983, 17.33], [7.387, 6.795, 15.6], [9.359, 5.657, 20.81], [0.722, 2.375, 17.302], [9.886, 3.817, 17.903], [9.369, 9.649, 22.386], [9.369, 8.178, 21.002], [7.578, 4.354, 18.918], [0.821, 7.768, 14.823], [0.68, 6.503, 19.078], [0.62, 8.494, 22.823], [10.201, 7.251, 12.382], [2.504, 5.479, 18.708], [4.116, 2.803, 17.391], [7.611, 1.813, 21.284], [5.868, 9.646, 22.386], [7.458, 6.857, 18.896], [3.791, 8.081, 15.054], [5.863, 0.404, 20.803], [7.607, 5.689, 22.763], [7.616, 7.064, 21.29], [4.112, 0.437, 22.759], [2.357, 2.925, 21.005], [9.364, 0.404, 20.799], [2.352, 5.652, 20.807], [5.876, 1.542, 17.15], [4.086, 1.541, 19.151], [4.1, 6.843, 19.105], [5.118, 6.23, 16.861], [0.61, 5.686, 22.768], [2.367, 9.646, 22.391], [5.899, 3.975, 17.214], [9.358, 2.931, 20.997], [0.192, 7.493, 10.437], [6.323, 2.252, 13.903], [0.106, 10.337, 10.319], [0.102, 3.904, 11.753], [9.478, 6.873, 17.262], [5.948, 7.949, 14.256], [3.316, 5.78, 15.009], [2.165, 9.618, 14.7], [0.303, 1.136, 11.468], [9.28, 0.024, 18.974], [2.046, 6.073, 13.242], [10.224, 5.254, 14.061], [2.48, 4.621, 11.96], [7.45, 1.652, 19.233], [4.194, 2.465, 13.467], [5.962, 8.827, 16.489]]}, "structure_after_r2SCAN": {"cell_angstrom": [10.5, 10.5, 28.0], "elements": "Si O Si O O O O O O Si O O Si O O O Si O O O Si O O O Si O O O O O Si O Si Si Si Si Si Si O O O O O Si Si O O O Si O O Si O Si Si O O Si O Si O O O O Si O O O O O Si O O O O Hf O O O O Hf O O Hf O Hf Hf O O O O O Hf O Hf O Hf O Hf Hf Hf O Hf O Hf O Hf O Hf O O Hf O O Hf O Hf O O O O O O Hf Hf Hf Hf O O O O Hf O O O O O O O O O Hf O O Li O Li O O Dy Dy Dy O Li O O Li O Dy O", "tags": "1101011001111011100000001111101011110001110010010010100110011011100100011222211212221212111121121112121222112221121122111211122112222222111122121111111111111111", "positions_angstrom": [[0.579, 6.536, 13.53], [8.011, 3.555, 15.68], [9.562, 9.841, 6.464], [7.956, 9.919, 10.187], [8.583, 8.67, 5.856], [3.987, 3.354, 15.189], [8.952, 2.9, 13.332], [3.155, 3.699, 8.02], [9.185, 4.072, 5.76], [0.926, 2.472, 11.291], [3.559, 7.634, 9.717], [7.811, 0.691, 12.552], [7.504, 8.432, 9.669], [2.905, 9.26, 7.752], [4.201, 9.154, 18.434], [5.685, 3.686, 9.628], [2.639, 8.969, 9.364], [1.441, 1.63, 7.455], [7.373, 2.01, 5.939], [2.531, 6.176, 7.47], [7.741, 3.559, 6.391], [5.068, 5.57, 7.749], [2.299, 7.861, 5.529], [6.284, 1.317, 8.211], [7.805, 1.829, 13.725], [1.447, 2.905, 9.763], [1.117, 8.785, 9.752], [2.163, 2.608, 12.342], [5.585, 0.371, 11.387], [8.574, 0.166, 7.481], [9.38, 0.066, 15.772], [7.752, 3.458, 8.046], [4.842, 7.519, 10.691], [6.774, 2.646, 9.064], [4.873, 4.618, 10.672], [4.237, 10.0, 11.714], [7.122, 0.737, 6.954], [2.515, 6.272, 5.852], [0.587, 4.054, 7.475], [5.534, 6.091, 10.964], [4.52, 8.385, 12.067], [3.503, 5.16, 9.92], [2.121, 0.061, 5.551], [1.067, 1.28, 5.886], [8.555, 6.913, 11.973], [4.037, 5.784, 5.375], [10.129, 0.573, 5.552], [7.476, 1.998, 10.357], [3.575, 5.255, 8.304], [0.416, 9.106, 6.976], [4.419, 3.872, 11.957], [7.108, 8.424, 6.555], [7.516, 7.806, 12.736], [5.492, 5.781, 6.189], [1.964, 9.177, 6.426], [5.969, 8.442, 10.065], [3.333, 10.088, 10.373], [1.657, 3.068, 8.192], [7.347, 8.009, 8.115], [9.527, 4.277, 12.772], [8.535, 7.353, 10.352], [6.373, 9.893, 6.396], [0.412, 0.407, 15.326], [8.393, 5.293, 12.137], [7.208, 0.58, 11.094], [0.985, 2.749, 5.177], [1.237, 5.369, 5.304], [3.592, 0.04, 13.103], [6.233, 7.219, 5.923], [6.572, 4.59, 5.863], [0.334, 4.105, 5.874], [7.518, 9.171, 18.291], [0.619, 9.014, 18.444], [2.314, 7.794, 20.733], [0.551, 2.86, 22.548], [4.063, 6.68, 21.02], [5.808, 5.273, 20.534], [0.933, 1.26, 18.798], [2.046, 3.544, 17.216], [7.567, 0.053, 22.485], [5.937, -0.141, 18.414], [4.059, 2.864, 22.547], [0.557, 0.051, 22.491], [4.056, 1.429, 21.022], [2.354, 8.907, 16.716], [0.563, 6.677, 21.027], [9.212, 5.151, 18.441], [7.554, 2.863, 22.544], [4.086, 3.859, 18.697], [9.206, 8.981, 16.086], [2.298, 6.341, 16.819], [9.289, 0.959, 17.147], [9.305, 4.013, 22.122], [8.196, 0.792, 14.935], [5.738, 5.028, 18.433], [2.301, 0.016, 20.537], [7.737, 2.476, 17.346], [2.582, 0.997, 16.689], [6.296, 4.457, 15.2], [2.305, 4.012, 22.122], [2.391, -0.273, 18.408], [5.806, 2.544, 20.727], [7.722, 7.72, 16.932], [4.055, 5.304, 22.488], [0.553, 1.426, 21.02], [4.069, 8.112, 22.548], [4.099, 7.706, 16.992], [5.171, 5.566, 13.886], [5.808, 4.014, 22.116], [7.562, 8.113, 22.546], [5.813, 7.796, 20.725], [0.635, 7.622, 17.075], [7.213, 6.306, 15.43], [9.306, 5.273, 20.541], [0.698, 2.008, 17.047], [9.846, 3.446, 17.666], [9.316, 9.265, 22.117], [9.316, 7.794, 20.733], [7.557, 3.988, 18.707], [0.815, 7.639, 14.724], [0.627, 6.145, 18.815], [0.567, 8.109, 22.554], [10.18, 7.201, 12.29], [2.463, 5.097, 18.45], [4.092, 2.402, 17.183], [7.558, 1.429, 21.016], [5.816, 9.262, 22.117], [7.413, 6.468, 18.625], [3.728, 7.787, 14.896], [5.81, 0.02, 20.534], [7.554, 5.305, 22.494], [7.562, 6.68, 21.021], [4.059, 0.053, 22.49], [2.304, 2.541, 20.736], [9.311, 0.019, 20.53], [2.299, 5.268, 20.538], [5.74, 1.099, 16.854], [4.003, 1.176, 18.887], [4.047, 6.463, 18.858], [4.942, 5.787, 16.619], [0.557, 5.302, 22.498], [2.314, 9.262, 22.122], [5.891, 3.533, 17.009], [9.305, 2.547, 20.728], [0.155, 7.401, 10.344], [6.365, 2.583, 13.855], [0.012, 10.238, 10.263], [0.1, 3.915, 11.622], [9.439, 6.526, 16.975], [5.875, 7.552, 14.146], [3.241, 5.511, 14.823], [2.198, 9.473, 14.664], [0.113, 1.143, 11.279], [9.253, -0.449, 18.726], [2.016, 5.997, 13.031], [10.234, 5.192, 13.954], [2.378, 4.522, 11.788], [7.336, 1.281, 18.96], [4.124, 2.284, 13.295], [5.882, 8.44, 16.318]]}, "notes_on_the_results": {"known_limit": "Where our DFT code holds a lanthanide's 4f shell in the core, it uses pslibrary's PAW files with an added f projector. That projector was set by agreement with VASP, so a repeat in VASP isn't wholly independent. "}, "run_times": ["melt and quench of 2 cells with the learned potential PET-MAD, 64 runs (160 atoms): 2,082 to 7,195 s each on 4 vCPUs (AMD EPYC, Intel Xeon).", "r²SCAN relaxation in our DFT code, 128 runs (160 atoms): 103 to 866 s each on 16 vCPUs (AMD EPYC, Intel Xeon).", "HSE06 single point in our DFT code, 4 runs (160 atoms): 633 to 886 s each on 16 vCPUs (AMD EPYC, Intel Xeon)."]}